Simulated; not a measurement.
{"formula": "ScInS2", "space_group": "R3m", "property": "surface energy and band edges", "of": {"face": "(0 0 0 1)", "terminations": ["half a plane of In, with S at 2.21 Å beneath it as cut", "half a plane of In, with S at 2.43 Å beneath it as cut"]}, "method": {"name": "r²SCAN on a slab", "program": "dft"}, "notes": ["The cut leaves half of one plane on each side, and a face that ends in a whole plane can have very different values.", "The slab's two sides differ, so its energy and stress are their means, and any pair of numbers is in the order of the terminations.", "The slab is bare and stoichiometric. A learned potential (PET-OMat) chose its cut."], "caution": "Some of these results are doubtful; see the notes after them.", "values": {"mean_surface_energy_J_per_m2": null, "ionisation_energy_eV": null, "electron_affinity_eV": null}, "structure": {"cell": {"a": 3.733, "c": 22.582}, "sites": [["Sc", "3a", 0, 0, 0], ["In", "3a", 0, 0, 0.1703], ["S", "3a", 0, 0, 0.396], ["S", "3a", 0, 0, 0.6016]], "relaxed_in": "r²SCAN", "starting_structure": "a calculated one from the Alexandria database", "slab": {"atoms": 24, "thickness_A": 22.6, "surface_cell": {"a": 3.73, "b": 6.47, "gamma": 90.0}}}, "ground_state": {"method": "r²SCAN", "program": "dft", "energy_above_hull_meV_per_atom": 57, "magnetic_order": "none"}, "notes_on_the_results": {"notes": ["As cut, the slab has an electric field inside, from a polar cut or from charge that passes between its sides, and it wasn't relaxed. Another termination of this face needn't have one. Such a field tilts a slab's levels, and makes its energy depend on its thickness. So its figures are unreliable, and none is given as a value.", "The cut breaks 24.9 In–S (3.09 to 3.25 Å) bonds per nm², besides 16.6 In–In (3.73 Å) contacts, for the two new faces together.", "The remaining notes are on the crystal's structure and ground state.", "Another structure of this formula, one built by analogy with a form of TlScS₂, in space group P6_3/mmc, lies 15 meV per atom below the crystal.", "At its size, the gap in r²SCAN is typically 20 to 40% too narrow, by our tests, and can be under half the real one."], "on_the_method": {"known_error": "None applies, since it gives no value."}}, "run_times": {"this_property": ["The learned potential PET-OMat, first guess at the structure, which DFT may not use (4 atoms): 12 s on 4 vCPUs (AMD EPYC).", "The learned potential PET-OMat, screening and relaxations of candidate slabs (at most 128 atoms, 13 faces): 2.3 min on 16 vCPUs (AMD EPYC).", "r²SCAN single point, 3 runs: from 28 s (24 atoms, 40 k-points, cell with vacuum) to 56 s (24 atoms, 135 k-points, cell with vacuum) on 16 vCPUs (AMD EPYC), summing to 2.2 min.", "r²SCAN single point (8 atoms, 200 k-points): 14 s on 4 vCPUs (AMD EPYC).", "r²SCAN single point with band energies, 2 runs (4 atoms, bands at 1 k-point): 4 s (256 k-points) and 4 s (196 k-points) on 4 vCPUs (AMD EPYC).", "HSE06 single point with band energies (4 atoms, 196 k-points, bands at 1 k-point): 23 s on 16 vCPUs (AMD EPYC).", "Together these used 81 vCPU-minutes."]}}